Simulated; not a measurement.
{"formula": "BiMgMn2O6", "space_group": "R3", "property": "magnetic moments under pressure", "method": {"name": "r²SCAN+U (U = 1.7 eV on Mn), from cells of slightly less and more volume with the shape and atoms relaxed, at 0 K", "program": "dft", "known_error": "In our tests of r²SCAN on three strongly magnetic metals, the net moment's fall with pressure was within 12% of the measured one in two of them, but three times too small in YFe₂, and in 29 crystals whose d ln m/d ln V was 1 or more, another meta-GGA found no magnetic order in half, and typically differed by a factor of two in the rest."}, "notes": ["The values leave out spin–orbit coupling.", "The remaining notes are on the crystal's structure and ground state.", "r²SCAN+U can choose the wrong magnetic order, or give one to a crystal that really has none."], "caution": "The crystal's structure or ground state is in some doubt; see the notes after the results.", "structure": {"cell": {"a": 5.3, "c": 13.452}, "sites": [["Bi", "3a", 0, 0, 0], ["Mg", "3a", 0, 0, 0.4816], ["Mn", "3a", 0, 0, 0.2702], ["Mn", "3a", 0, 0, 0.7737], ["O", "9b", 0.0145, 0.4352, 0.0328], ["O", "9b", 0.0143, 0.6212, 0.5308]], "relaxed_in": "r²SCAN+U (U = 1.7 eV on Mn)", "starting_structure": "a calculated one from the Alexandria database"}, "values": {"log_moment_slope_with_log_volume": 0.52, "hydrostatic_bulk_modulus_GPa": 157}, "ground_state": {"method": "r²SCAN+U", "program": "dft", "energy_above_hull_meV_per_atom": 109, "magnetic_order": "ferromagnetic"}, "notes_on_the_results": {"notes": ["With 2% less and more volume (steps of 0.02 in ln V), and the shape and atoms relaxed, in the same magnetic order, the pressure changes by +3.31 and −2.97 GPa, which is a bulk modulus of 157 GPa. Each 1% of volume changes a by 0.27% and c by 0.47%.", "The integral of the spin density's size, which is 0.79 μB per atom, changes by −1.00% when squeezed and by +1.10% when stretched, so d ln m/d ln V is 0.52. The net moment doesn't change.", "The remaining notes are on the crystal's structure and ground state.", "The gap depends on the magnetic order: on the k-points of the final runs in r²SCAN+U, an order with opposed spins at +16.0 meV per Mn has a gap of about 0.9 eV, where the given order has none.", "The Mn ions lie on a symmetry axis and, by a rough count from the net moment, may have their d level partly filled, and no run started from a Jahn–Teller distortion that alternates from ion to ion. So r²SCAN+U could have missed a gap that needs such a distortion, or an order of the orbitals or charges.", "The crystal comes out as a metal with its U, which suits insulators: a U favours moments, and an order of charges or orbitals that would open a gap can be missed."]}, "run_times": {"this_property": ["r²SCAN+U relaxation in a fixed cell, 5 runs (10 atoms, 10×10×10 k-mesh, spin-polarised): from 44 s (3 steps) to 2.5 min (5 steps) on 16 vCPUs (Intel Xeon), summing to 6.7 min."]}}